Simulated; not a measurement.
{"formula": "LaMn2O5", "space_group": "Pbam", "property": "electronic permittivity and Born charges", "method": {"name": "HSE06 perturbation theory, with the ions held, on the structure from r²SCAN+U (U = 1.7 eV on Mn), in its magnetic order and averaged over that order's domains", "program": "dft", "known_error": "In our tests of HSE06 on 15 magnetic insulators, beside four in which it gave no value or didn't finish, the electronic permittivity was typically 6% from the measured one, and no crystal's mean error was much over 10%, except in two compounds of Eu, whose values were 20 and 51% too high."}, "notes": ["The indices and the reflectance, at normal incidence, hold well below the gap and above the vibrations, and the polarisability is by Clausius and Mossotti's relation. A single permittivity is a mean over directions, and the single index and the reflectance follow from the mean electronic permittivity. The principal indices are listed lowest first, and the birefringence is their spread.", "Tensors have x along a and y in the plane of a and b, and a Born tensor is that of the atom at its site's listed position, with a row for each direction of the field. An element's sites are numbered in the structure's order.", "The structure's stability wasn't tested in HSE06.", "The remaining notes are on the crystal's structure and ground state.", "In our tests on oxides, the gap in r²SCAN with a U missed measured ones by 0.5 eV on average, and was about as often too wide as too narrow.", "r²SCAN+U can choose the wrong magnetic order, or give one to a crystal that really has none."], "values": {"electronic_permittivity": 5.24, "refractive_index": 2.29, "principal_refractive_indices": [2.09, 2.378, 2.389], "birefringence": 0.299, "reflectance_below_the_gap": 0.154, "electronic_polarisability_Å3_per_formula_unit": 13.5, "electronic_permittivity_tensor": [[4.37, 0, 0], [0, 5.65, 0], [0, 0, 5.71]], "born_charges_e": [{"site": "La", "mean": 4.3, "tensor": [[4.6, 0.73, 0], [0.43, 4.21, 0], [0, 0, 4.09]]}, {"site": "Mn1", "mean": 4.13, "tensor": [[2.35, -0.45, 0], [-0.67, 4.2, 0], [0, 0, 5.85]]}, {"site": "Mn2", "mean": 3.3, "tensor": [[2.37, 0.11, 0], [0.46, 4.4, 0], [0, 0, 3.12]]}, {"site": "O1", "mean": -2.44, "tensor": [[-1.64, -0.04, 0], [-0.26, -3.05, 0], [0, 0, -2.61]]}, {"site": "O2", "mean": -2.55, "tensor": [[-1.9, -0.13, 0], [0.01, -2.28, 0], [0, 0, -3.47]]}, {"site": "O3", "mean": -2.12, "tensor": [[-2.21, -0.65, 0], [-0.67, -1.15, 0], [0, 0, -2.99]]}, {"site": "O4", "mean": -2.31, "tensor": [[-1.78, 0.32, 0.09], [0.4, -3.17, 0.69], [0.21, 0.47, -1.99]]}]}, "structure": {"cell": {"a": 7.695, "b": 8.715, "c": 5.744}, "sites": [["La", "4g", 0.1462, 0.3268, 0], ["Mn", "4e", 0, 0, 0.2594], ["Mn", "4h", 0.0886, 0.6485, 0.5], ["O", "4f", 0, 0.5, 0.281], ["O", "4g", 0.1524, 0.0499, 0], ["O", "4h", 0.1507, 0.061, 0.5], ["O", "8i", 0.0942, 0.7946, 0.2524]], "relaxed_in": "r²SCAN+U (U = 1.7 eV on Mn)", "starting_structure": "a calculated one from the Materials Project"}, "ground_state": {"method": "r²SCAN+U", "program": "dft", "energy_above_hull_meV_per_atom": 0, "magnetic_order": "antiferromagnetic"}, "run_times": {"this_property": ["HSE06 single point (64 atoms, 9 k-points, spin-polarised): 28 min on 16 vCPUs (AMD EPYC).", "HSE06 DFPT permittivity and Born charges with their ground state (64 atoms, 9 k-points, further k-points of its own for the field's response, spin-polarised): 15 min on 32 vCPUs (AMD EPYC).", "Together these used 16 vCPU-hours."]}}